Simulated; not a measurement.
{"what": "the Zr 3d and O 1s XPS lines at a defect", "defect": "a vacancy of O", "place": "4.2 Å into the amorphous ZrO₂ from interface 1, amorphous ZrO₂ under amorphous Al₂O₃", "stack": "amorphous ZrO₂ on amorphous Al₂O₃", "series": ["XPS lines: the O vacancy in a stack of amorphous ZrO₂ on amorphous Al₂O₃, by its depth at interface 1, amorphous ZrO₂ under amorphous Al₂O₃"], "model": "The clean cell has 250 atoms and is 11.0 × 11.0 Å in the plane. It repeats 12 Å of amorphous ZrO₂ and 11 Å of amorphous Al₂O₃, with no vacuum. The periodic stack has 12 Å of amorphous ZrO₂ and 11 Å of amorphous Al₂O₃, with two abrupt interfaces and no hydrogen. Both glasses were melted and quenched together, with walls to keep their cations from mixing, on the learned potential NEP89, and then annealed on the learned potential PET-MAD, while a restraint kept the layers from polarising along the normal. This one was chosen from 8 that r²SCAN relaxed, by their energies, gaps, built-in fields and odd coordinations. It was made with Hf, of which Zr then replaced all. r²SCAN aged it by keeping whichever of 294 local disturbances lowered it, and relaxed its atoms and its period at a fixed area. The glass rearranged a little on that replacement, with atoms moving by up to 1.3 Å. It is one model of many possible local structures.", "method": "XPS binding energies by ΔSCF in VASP 6.6.1, with plane waves to 420 eV and PAW potentials, in the screened hybrid HSE06, the meta-GGA r²SCAN and the GGA PBEsol, each self-consistent. A binding energy is the total energy with one core electron taken from one atom, less the ground state's, with the atoms held. The valence electrons relax about the hole. The hole is spherical and has no spin, and the other core electrons are frozen, so there are no multiplets, spin–orbit splittings, satellites or widths. The structures were relaxed beforehand in our DFT code's HSE06. The runs have the one k-point (¼, ¼, ¼). The electron leaves the cell, and the hole's periodic images are removed by this study's own solution of Komsa and Pasquarello's model, with the layers' calculated optical permittivities. That leaves a lone hole at its nearest interface, with the thick layer on each side going on for ever, and with any layer of under 8.5 Å between them as it is. No layer has free carriers. The defect has the lowest form that a search found near its site, from starts that were built by rule or proposed by learned potentials. It's named as it was built, and its bonds show what it became. Only a few of the added and near atoms have a hole. Most near ones were picked for a bond to an added atom or for the largest change of their potential in our DFT code, so they aren't typical. Each charge has the spin that a search for lower electronic states found in our DFT code, and keeps it with the hole. Of the charges that stayed at the defect, those given are up to three that HSE06 has lowest as the Fermi level crosses the gap of amorphous ZrO₂, with the one at its top, and the neutral one of a bare O vacancy. None under −4 was tried, and those over +4 only for some impurities and added protons. The defect's own images are removed by that model too, with static permittivities, and its cell is lined up with the clean stack at the far atoms. The PAW files are Al_GW, O and Zr_sv. VASP's warning from BRMIX comes once, as a charged cell's run starts from neutral atoms' densities, and is harmless there. Where mixing didn't settle, a run went on by direct minimisation, and any error from FEXCP is that first try's.", "known_errors": "Against measurements, this study's HSE06 values (r²SCAN's at metals) were off on average by 0.32 eV (28.4%) in 55 shifts of atoms at interfaces or defects (with the right sign in 50 of the 51 of 0.3 eV or more), 0.33 eV (12.1%) in 16 shifts between layers (with the right sign in 16 of the 16 of 0.3 eV or more) and 0.42 eV (42% of a typical shift of 1 eV) in 38 lines counted from another element's or from a metal's Fermi level. Our marks are 25% with nine right signs in ten for each of the first two groups, and 0.5 eV for the third. By those, the first misses. Without GeO₂'s values, whose miss led us to change Ge's PAW file, the first group was 0.29 eV (26.6%) off, and the first misses. 49 more measured values have no calculated one. A measured peak's assignment to a bonding is itself often inferred, and some were measured on another shell, as Ga's and Ge's 3d. Of the shifts in the first two groups, O's 12 were 0.50 eV (32.1%) off. As a test of the frozen core, HSE06's shifts between gas molecules were set against all-electron ΔSCF in PySCF: Zr 3d was, in one shift, 0.09 eV (4%) too large; O 1s was, on average over 15 shifts, 0.02 eV (1%) off. In r²SCAN, a cell of twice the area moved six shifts in three clean stacks by up to 0.04 eV (4% of a shift of 1 eV), and a 4 × 4 mesh of k-points by up to 0.01. A shift between two layers includes this model's interface dipole. Its error can only be judged from the band offsets, which have the functional's own error too. Over this study's defects the size checks average 0.02, 0.03 and 0.07 eV at charges 0, ±1 and ±2 (about 9, 3 and 6% of the initial-state changes), though far-reaching forms have none. At ±3 and ±4, where few have one, the correction for the defect's images averages 0.4 eV (25%). No higher charge has one, so those are the least sure. ", "notes": ["With the defect in charge +2, O103 lies 1.3 Å from its own site in the clean stack; 11 bonds beyond the defect's own atoms have formed or broken, so the changes include a rearrangement of the stack.", "With the defect in charge 0, 10 bonds beyond the defect's own atoms have formed or broken, so the changes include a rearrangement of the stack."], "conventions": "A shift is positive where the binding energy is higher, and counts from a layer's mean line in the clean stack: Zr 3d and O 1s from that of the amorphous ZrO₂. A mean line is that of the layer's regular inner atoms, with their mean initial state and the mean screening of up to three of them. A shift's initial-state part is that of the core's Kohn–Sham level in the ground state, and its final-state part is the rest, which comes from how the hole is screened. Each binding energy is calculated as a difference from the same line in a gas, and put on an absolute scale by the measured O 1s at 539.9 eV in H₂O (as given in Huang, J. Chem. Theory Comput., 20, 7990, 2024). A shift uses no measured value. The valence edge of amorphous ZrO₂ is its bulk's, at the layer's middle in the clean stack, in each functional's own bands, and a crystal's includes spin–orbit coupling. Its distance from this cell's last filled level is our DFT code's, with r²SCAN's for PBEsol. A measurement from the Fermi level is higher by that level's height over the edge. An IAO charge is an atom's charge in our DFT code's intrinsic atomic orbitals, in HSE06, without the hole. Atoms keep their numbers in the clean stack. A depth counts from the plane that divides two layers, which an interface's own atoms can lie on either side of. Interface 1 is amorphous ZrO₂ under amorphous Al₂O₃. Interface 2 is amorphous ZrO₂ over amorphous Al₂O₃. Added atoms follow the last. A change is an atom's binding energy with the defect, less its own in the clean stack. Places in Å count from the defect's centre, with z across the layers. In the model of the images the defect is three Gaussian charges of either sign, at that centre and 4 Å above and below it, which add up to its own and are fitted to the far atoms' levels. A size check is what a cell of twice the area, relaxed again, would add to a line's initial-state part, going by the potential at that atom in our DFT code's HSE06. The values don't include it.", "mean_lines_of_the_clean_stack": [{"line": "Zr 3d", "layer": "amorphous ZrO₂", "inner_atoms": 21, "of_which_a_hole_counts_in_the_mean": 3, "shift_eV": "the zero", "Zr 3d binding energy from the valence edge of amorphous ZrO₂, less that of gaseous ZrF₄ from the vacuum, eV": {"HSE06": -11.94, "r²SCAN": -11.14, "PBEsol": -10.84}, "standard_deviation_of_their_initial_state_shifts_in_PBEsol_eV": 0.17, "slope_of_the_layer's_initial_state_shifts_along_z_in_PBEsol_eV_per_nm": -0.05, "part of the line that is screening by the other layers, in the continuum model, eV": 0.04}, {"line": "O 1s", "layer": "amorphous ZrO₂", "inner_atoms": 39, "of_which_a_hole_counts_in_the_mean": 3, "shift_eV": "the zero", "O 1s binding energy from the valence edge of amorphous ZrO₂, eV": {"HSE06": 527.23, "r²SCAN": 527.95, "PBEsol": 528.38}, "standard_deviation_of_their_initial_state_shifts_in_PBEsol_eV": 0.19, "slope_of_the_layer's_initial_state_shifts_along_z_in_PBEsol_eV_per_nm": -0.05, "part of the line that is screening by the other layers, in the continuum model, eV": 0.04}, {"line": "O 1s", "layer": "amorphous Al₂O₃", "inner_atoms": 39, "of_which_a_hole_counts_in_the_mean": 3, "shift_eV": {"HSE06": 0.86, "r²SCAN": 0.94, "PBEsol": 0.85}, "O 1s binding energy from the valence edge of amorphous ZrO₂, eV": {"HSE06": 528.09, "r²SCAN": 528.88, "PBEsol": 529.23}, "standard_deviation_of_their_initial_state_shifts_in_PBEsol_eV": 0.44, "slope_of_the_layer's_initial_state_shifts_along_z_in_PBEsol_eV_per_nm": -0.32, "part of the line that is screening by the other layers, in the continuum model, eV": -0.08}], "the_same_atoms_in_the_clean_stack": [{"atom": "Zr27", "place": "2.3 Å into the amorphous ZrO₂ from interface 1", "bonds_angstrom": {"O215": 2.056, "O53": 2.091, "O103": 2.097, "O110": 2.214, "O117": 2.217, "O93": 2.356, "O192": 2.508, "O44": 2.573}, "iao_charge": 1.65, "Zr 3d shift, eV": {"HSE06": 0.39, "r²SCAN": 0.38, "PBEsol": 0.34}, "parts_of_PBEsol's_shift_eV": {"initial_state": 0.36, "final_state": -0.02}}, {"atom": "O103", "place": "2.3 Å into the amorphous ZrO₂ from interface 1", "bonds_angstrom": {"Zr27": 2.097, "Zr8": 2.106, "Zr15": 2.124}, "bond_angles_degrees": [110, 118, 132], "iao_charge": -0.79, "O 1s shift, eV": {"HSE06": -0.17, "r²SCAN": -0.18, "PBEsol": -0.17}, "parts_of_PBEsol's_shift_eV": {"initial_state": -0.23, "final_state": 0.06}}, {"atom": "Zr23", "place": "3.6 Å into the amorphous ZrO₂ from interface 1", "bonds_angstrom": {"O59": 2.02, "O93": 2.056, "O85": 2.079, "O47": 2.081, "O72": 2.103, "O192": 2.263}, "iao_charge": 1.6, "Zr 3d shift, eV": {"HSE06": 0.03, "r²SCAN": 0.01, "PBEsol": 0.01}, "parts_of_PBEsol's_shift_eV": {"initial_state": -0.06, "final_state": 0.07}}], "with_the_defect": [{"charge": "+2", "net_spin_moment_mu_B": 0, "Fermi levels at which our DFT code's HSE06 has it lowest of the charges that stayed at the defect, in eV over the valence edge of amorphous ZrO₂ where that layer comes nearest, in a gap of 5.06 eV": [0.0, 4.21], "place": "4.2 Å into the amorphous ZrO₂ from interface 1", "new_bonds_angstrom": {"Zr8–O90": 2.6, "Zr9–O237": 2.18, "Zr15–O201": 2.53, "Zr15–O245": 2.61, "Zr27–O59": 2.3, "Zr31–O103": 2.16}, "broken_bonds_angstrom": {"Zr4–O114": 2.85, "Zr14–O216": 2.9, "Zr15–O103": 3.63, "Zr15–O226": 2.94, "Zr16–O59": 3.44, "Zr27–O44": 2.97, "Zr36–O237": 3.11, "O86–Al161": 2.68}, "atoms_with_a_hole": [{"atom": "Zr27", "which": "2.0 Å from the defect's centre", "place": "2.4 Å into the amorphous ZrO₂ from interface 1", "bonds_angstrom": {"O103": 1.99, "O53": 2.11, "O117": 2.17, "O93": 2.203, "O110": 2.261, "O59": 2.296, "O192": 2.35}, "iao_charge": 1.63, "Zr 3d shift, eV": {"HSE06": 0.71, "r²SCAN": 0.7, "PBEsol": 0.64}, "parts_of_PBEsol's_shift_eV": {"initial_state": 0.66, "final_state": -0.02}, "change_eV": {"HSE06": 0.32, "r²SCAN": 0.32, "PBEsol": 0.3}, "parts_of_PBEsol's_change_eV": {"initial_state": 0.3, "final_state": 0.0}}, {"atom": "O103", "which": "1.6 Å from the defect's centre", "place": "3.4 Å into the amorphous ZrO₂ from interface 1", "bonds_angstrom": {"Zr27": 1.99, "Zr31": 2.161, "Zr8": 2.637}, "bond_angles_degrees": [118, 121, 121], "iao_charge": -0.83, "O 1s shift, eV": {"HSE06": 0.07, "r²SCAN": 0.09, "PBEsol": 0.04}, "parts_of_PBEsol's_shift_eV": {"initial_state": 0.17, "final_state": -0.13}, "change_eV": {"HSE06": 0.25, "r²SCAN": 0.27, "PBEsol": 0.21}, "parts_of_PBEsol's_change_eV": {"initial_state": 0.4, "final_state": -0.19}}, {"atom": "Zr23", "which": "3.6 Å from the defect's centre", "place": "3.6 Å into the amorphous ZrO₂ from interface 1", "bonds_angstrom": {"O85": 2.035, "O47": 2.035, "O72": 2.053, "O59": 2.114, "O93": 2.134, "O192": 2.307}, "iao_charge": 1.61, "Zr 3d shift, eV": {"HSE06": 0.52, "r²SCAN": 0.49, "PBEsol": 0.46}, "parts_of_PBEsol's_shift_eV": {"initial_state": 0.41, "final_state": 0.05}, "change_eV": {"HSE06": 0.5, "r²SCAN": 0.48, "PBEsol": 0.45}, "parts_of_PBEsol's_change_eV": {"initial_state": 0.47, "final_state": -0.02}}], "near_atoms_angstrom": {"O103": [1.03, 0.9, 0.77], "O59": [0.11, -1.73, -0.27], "Zr27": [0.66, -0.79, 1.75], "Zr31": [-0.55, 1.93, -0.29], "O58": [0.34, 0.97, -1.9], "Zr33": [0.94, -0.96, -1.97], "O216": [-2.18, 1.12, 0.51], "O192": [-1.54, -1.61, 1.65], "Zr19": [-2.97, -0.81, 0.29], "O53": [2.53, -1.45, 1.04], "O99": [-2.64, -0.56, -1.73], "O44": [-0.71, 1.64, 2.77], "O179": [-0.06, 3.44, 0.92], "Zr23": [-0.76, -3.48, 0.55], "O93": [0.68, -2.97, 2.04], "O77": [3.53, 0.78, -0.81], "O70": [-0.41, -1.89, -3.19]}, "PBEsol's initial-state changes of the near atoms' lines, with no hole, eV": {"O103 1s": 0.4, "O59 1s": 0.52, "Zr27 3d": 0.3, "Zr31 3d": 0.33, "O58 1s": 0.55, "Zr33 3d": 0.24, "O216 1s": 0.16, "O192 1s": 0.32, "Zr19 3d": 0.24, "O53 1s": 0.36, "O99 1s": 0.23, "O44 1s": 0.03, "O179 1s": 0.12, "Zr23 3d": 0.47, "O93 1s": 0.42, "O77 1s": 0.14, "O70 1s": 0.62}}, {"charge": "0", "net_spin_moment_mu_B": 0, "Fermi levels at which our DFT code's HSE06 has it lowest of the charges that stayed at the defect, in eV over the valence edge of amorphous ZrO₂ where that layer comes nearest, in a gap of 5.06 eV": [4.31, 4.71], "place": "4.2 Å into the amorphous ZrO₂ from interface 1", "new_bonds_angstrom": {"Zr8–O90": 2.64, "Zr9–O237": 2.2, "Zr15–O201": 2.56, "Zr15–O245": 2.62, "Zr27–O59": 2.34, "Zr31–O44": 2.79, "Zr31–O103": 2.18}, "broken_bonds_angstrom": {"Zr4–O114": 2.86, "Zr15–O103": 3.52, "Zr15–O226": 2.99, "Zr16–O59": 3.42, "Zr27–O44": 2.93, "Zr36–O237": 3.03, "O86–Al161": 2.64}, "atoms_with_a_hole": [{"atom": "Zr27", "which": "1.9 Å from the defect's centre", "place": "2.6 Å into the amorphous ZrO₂ from interface 1", "bonds_angstrom": {"O103": 2.119, "O53": 2.178, "O93": 2.271, "O117": 2.309, "O110": 2.323, "O59": 2.337, "O192": 2.363}, "iao_charge": 1.33, "Zr 3d shift, eV": {"HSE06": -1.15, "r²SCAN": -0.95, "PBEsol": -0.78}, "parts_of_PBEsol's_shift_eV": {"initial_state": -0.1, "final_state": -0.68}, "change_eV": {"HSE06": -1.55, "r²SCAN": -1.33, "PBEsol": -1.12}, "parts_of_PBEsol's_change_eV": {"initial_state": -0.46, "final_state": -0.66}}, {"atom": "O103", "which": "1.9 Å from the defect's centre", "place": "3.3 Å into the amorphous ZrO₂ from interface 1", "bonds_angstrom": {"Zr27": 2.119, "Zr31": 2.185, "Zr8": 2.205}, "bond_angles_degrees": [96, 130, 134], "iao_charge": -0.82, "O 1s shift, eV": {"HSE06": -0.53, "r²SCAN": -0.48, "PBEsol": -0.43}, "parts_of_PBEsol's_shift_eV": {"initial_state": -0.21, "final_state": -0.22}, "change_eV": {"HSE06": -0.36, "r²SCAN": -0.31, "PBEsol": -0.26}, "parts_of_PBEsol's_change_eV": {"initial_state": 0.02, "final_state": -0.28}}, {"atom": "Zr23", "which": "3.6 Å from the defect's centre", "place": "3.6 Å into the amorphous ZrO₂ from interface 1", "bonds_angstrom": {"O47": 2.037, "O59": 2.037, "O72": 2.05, "O85": 2.07, "O93": 2.152, "O192": 2.241}, "iao_charge": 1.58, "Zr 3d shift, eV": {"HSE06": -0.49, "r²SCAN": -0.52, "PBEsol": -0.52}, "parts_of_PBEsol's_shift_eV": {"initial_state": -0.16, "final_state": -0.36}, "change_eV": {"HSE06": -0.52, "r²SCAN": -0.53, "PBEsol": -0.53}, "parts_of_PBEsol's_change_eV": {"initial_state": -0.1, "final_state": -0.43}}], "near_atoms_angstrom": {"Zr31": [-0.52, 1.73, -0.09], "Zr27": [0.57, -0.75, 1.62], "O103": [1.33, 1.09, 0.88], "O59": [0.24, -2.0, -0.33], "O58": [0.4, 0.95, -1.81], "Zr33": [0.95, -0.99, -1.93], "O192": [-1.59, -1.71, 1.64], "O216": [-2.55, 1.41, 0.5], "Zr19": [-2.86, -0.7, 0.31], "O53": [2.54, -1.44, 1.0], "O99": [-2.58, -0.53, -1.75], "O44": [-0.76, 1.63, 2.69], "O179": [-0.07, 3.43, 0.93], "Zr23": [-0.8, -3.5, 0.57], "O93": [0.66, -2.97, 2.06], "O70": [-0.4, -1.88, -3.2], "O77": [3.56, 0.74, -0.84]}, "PBEsol's initial-state changes of the near atoms' lines, with no hole, eV": {"Zr31 3d": -0.22, "Zr27 3d": -0.46, "O103 1s": 0.02, "O59 1s": 0.22, "O58 1s": 0.3, "Zr33 3d": -0.09, "O192 1s": 0.1, "O216 1s": 0.03, "Zr19 3d": -0.17, "O53 1s": -0.03, "O99 1s": -0.08, "O44 1s": 0.08, "O179 1s": -0.19, "Zr23 3d": -0.1, "O93 1s": 0.05, "O70 1s": 0.33, "O77 1s": -0.3}}, {"charge": "−2", "net_spin_moment_mu_B": 0, "Fermi levels at which our DFT code's HSE06 has it lowest of the charges that stayed at the defect, in eV over the valence edge of amorphous ZrO₂ where that layer comes nearest, in a gap of 5.06 eV": [4.8, 5.06], "place": "4.2 Å into the amorphous ZrO₂ from interface 1", "new_bonds_angstrom": {"Zr22–O53": 2.53}, "atoms_with_a_hole": [{"atom": "Zr27", "which": "2.0 Å from the defect's centre", "place": "2.4 Å into the amorphous ZrO₂ from interface 1", "bonds_angstrom": {"O103": 2.206, "O53": 2.266, "O117": 2.293, "O192": 2.304, "O110": 2.317, "O93": 2.321, "O44": 2.675, "Zr33": 3.682}, "iao_charge": 1.07, "Zr 3d shift, eV": {"HSE06": -2.43, "r²SCAN": -2.1, "PBEsol": -1.77}, "parts_of_PBEsol's_shift_eV": {"initial_state": -0.73, "final_state": -1.04}, "change_eV": {"HSE06": -2.82, "r²SCAN": -2.48, "PBEsol": -2.11}, "parts_of_PBEsol's_change_eV": {"initial_state": -1.09, "final_state": -1.02}, "size_check_eV": -0.04}, {"atom": "O103", "which": "2.5 Å from the defect's centre", "place": "2.7 Å into the amorphous ZrO₂ from interface 1", "bonds_angstrom": {"Zr8": 2.093, "Zr15": 2.154, "Zr27": 2.206}, "bond_angles_degrees": [106, 116, 135], "iao_charge": -0.82, "O 1s shift, eV": {"HSE06": -0.69, "r²SCAN": -0.63, "PBEsol": -0.57}, "parts_of_PBEsol's_shift_eV": {"initial_state": -0.43, "final_state": -0.14}, "change_eV": {"HSE06": -0.51, "r²SCAN": -0.46, "PBEsol": -0.4}, "parts_of_PBEsol's_change_eV": {"initial_state": -0.2, "final_state": -0.2}, "size_check_eV": 0.02}, {"atom": "Zr23", "which": "3.3 Å from the defect's centre", "place": "3.7 Å into the amorphous ZrO₂ from interface 1", "bonds_angstrom": {"O59": 2.029, "O93": 2.147, "O72": 2.148, "O192": 2.172, "O47": 2.216, "O85": 2.219}, "iao_charge": 1.32, "Zr 3d shift, eV": {"HSE06": -2.08, "r²SCAN": -1.83, "PBEsol": -1.6}, "parts_of_PBEsol's_shift_eV": {"initial_state": -0.86, "final_state": -0.74}, "change_eV": {"HSE06": -2.11, "r²SCAN": -1.84, "PBEsol": -1.61}, "parts_of_PBEsol's_change_eV": {"initial_state": -0.8, "final_state": -0.81}, "size_check_eV": -0.07}], "near_atoms_angstrom": {"Zr27": [0.56, -0.64, 1.77], "Zr31": [-0.85, 1.85, -0.58], "O58": [0.39, 0.98, -1.95], "Zr33": [0.78, -1.05, -1.88], "O103": [1.56, 1.31, 1.53], "O192": [-1.52, -1.63, 1.64], "Zr19": [-2.85, -0.65, 0.33], "O59": [-0.3, -2.66, -1.46], "O216": [-2.66, 1.5, 0.48], "O53": [2.63, -1.32, 1.15], "O99": [-2.63, -0.39, -1.73], "O44": [-0.75, 1.48, 2.76], "Zr23": [-0.65, -3.23, 0.46], "O179": [-0.12, 3.27, 0.65], "O77": [3.42, 0.87, -0.73], "O246": [2.65, -1.95, -1.52], "O93": [0.71, -2.93, 2.09]}, "PBEsol's initial-state changes of the near atoms' lines, with no hole, eV": {"Zr27 3d": -1.09, "Zr31 3d": -0.43, "O58 1s": -0.03, "Zr33 3d": -0.69, "O103 1s": -0.2, "O192 1s": -0.04, "Zr19 3d": -0.5, "O59 1s": -0.25, "O216 1s": -0.12, "O53 1s": -0.11, "O99 1s": -0.3, "O44 1s": -0.23, "Zr23 3d": -0.8, "O179 1s": -0.17, "O77 1s": -0.34, "O246 1s": -0.2, "O93 1s": -0.32}}], "agreement_of_the_functionals_on_the_changes": {"margin": 0.1, "all methods": {"on_each_atom's_sign": {"agree": 9, "disagree": 0}, "on_each_pair's_order": {"agree": 34, "disagree": 0, "too_close_to_tell": 2}}, "r²SCAN against HSE06": {"on_each_atom's_sign": {"agree": 9, "disagree": 0}, "on_each_pair's_order": {"agree": 34, "disagree": 0, "too_close_to_tell": 2}, "mean_difference": 0.102, "mean_absolute_difference_as_percent_of_the_mean_size": 11.0, "mean_absolute_difference_in_changes_between_atoms_as_percent_of_their_mean_size": 11.3}, "PBEsol against HSE06": {"on_each_atom's_sign": {"agree": 9, "disagree": 0}, "on_each_pair's_order": {"agree": 34, "disagree": 0, "too_close_to_tell": 2}, "mean_difference": 0.192, "mean_absolute_difference_as_percent_of_the_mean_size": 22.0, "mean_absolute_difference_in_changes_between_atoms_as_percent_of_their_mean_size": 23.3}}, "median minutes for one hole on 32 CPUs, with each functional starting from the last one's orbitals": {"PBEsol": 2.9, "r²SCAN": 3.8, "HSE06": 27.3}, "run_times": ["single points of the ground state in VASP, in PBEsol, then r²SCAN, then HSE06, 4 runs (249 to 250 atoms): 2,434 to 3,279 s each on 32 vCPUs (AMD EPYC, Intel Xeon).", "single points with a core hole in VASP, in PBEsol, then r²SCAN, then HSE06, 21 runs (249 to 250 atoms): 1,366 to 3,093 s each on 32 vCPUs (AMD EPYC, Intel Xeon)."]}